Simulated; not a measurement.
{"material": "amorphous SiO₂/largely crystalline HfO₂ with an oxide layer of 75% Eu and 25% Ga", "family": "dipole layers between amorphous silica and largely crystalline hafnia", "design": {"dopant": "Ga", "codopant": "Eu", "share": 75}, "added_cations_1e14_per_cm2": {"Eu": 5.44, "Ga": 1.81}, "method": "Learned potentials made this structure. NEP89 quenched the two films, and PET-MAD relaxed them, and then, with every mass set to 25 u, melted the middle of the stack at 5000 K, held it at 3200 K for 4.5 ps, cooled it to 1400 K in 9 ps and then to 100 K, and relaxed it. r²SCAN in VASP at 420 eV (PAW, Γ point, dipole correction) then relaxed it for up to 12 steps, towards 0.12 eV/Å. Atoms tagged 0 stayed where the potentials put them, and those tagged 2 moved as one body. A threshold shift is the vacuum step of a blank, which is the same stack with a layer of HfO₂, less this stack's. The learned potential is poor for open 4f shells, so it melted Y in place of Eu, and only the DFT relaxation tells the two apart. There Eu is trivalent, with its 4f electrons held in the core, so their levels are left out of the gap. Our DFT code has no PAW file of Eu, Gd or Yb with 4f in the core, so VASP calculated these cells. The undoped ones are our DFT code's.", "check_against_measurements": "This method missed its check: for six elements, differences between mean shifts were 0.32 V off, where 0.25 was allowed and predicting no change gives 0.44. That supports a large change's direction, and not its size. The other quantities are unchecked. No measured shift was compared for Eu. No measured shift was compared for Ga.", "limits": "There is no silicon channel, gate metal or fixed charge, and the layer was put at the interface by hand. The potentials have no explicit long-range electrostatics. PET-MAD's energies favour large dipoles more than r²SCAN's do, so it probably exaggerates differences between layers. The slab's free faces can set its gap. The melt's height is fixed by an assumed volume for each oxide, which the added thickness mostly repeats.", "note": "This is one small glass. Its step scatters from glass to glass by 0.6 to 1.2 V, depending on the layer, so only the mean of many is a prediction. A state's shares are of its weight inside VASP's PAW spheres, and another division would give other shares.", "zero_of_the_shifts": "The blank only adds HfO₂ to HfO₂, which should shift nothing, yet its vacuum step lies 0.26 ± 0.05 V from that of the stack with no layer, for an unknown cause. So the zero of these shifts is unsure by about that much, and those from the blank were mostly more negative than the measured ones.", "threshold_shift_of_all_cells_V": {"mean": -0.338, "standard_error": 0.074, "cells": 128, "mean_from_the_stack_with_no_layer": -0.073}, "r2SCAN": {"vacuum_step_hafnia_less_silica_eV": 0.204, "slab_gap_eV": 3.956, "highest_filled_state_shares": {"Si": 0.0, "O": 0.93, "Hf": 0.07, "Eu": 0.0, "Ga": 0.0}, "lowest_empty_state_shares": {"Si": 0.16, "O": 0.44, "Hf": 0.1, "Eu": 0.17, "Ga": 0.12}, "threshold_shift_V": -2.346, "largest_force_left_eV_per_angstrom": 0.111, "dopants": {"Eu": {"effective_coordination_number": 5.8, "oxygen_bond_angstrom": 2.337, "share_of_its_oxygens_on_Si": 0.54, "share_of_its_oxygens_on_Hf": 0.46}, "Ga": {"effective_coordination_number": 3.88, "oxygen_bond_angstrom": 1.846, "share_of_its_oxygens_on_Si": 0.5, "share_of_its_oxygens_on_Hf": 0.25}}, "Si_O_Si_bridges": 41, "oxygens_on_one_Si": 14, "O_O_bonds": 0}, "structure_from_the_learned_potentials": {"cell_angstrom": [10.5, 10.5, 29.0], "elements": "Si Si O O O Si O Si Si O O Si O O Si O O O O O O Si O O Si Si Si Si O O O Si O O O O Si O Si O O O O O Si O O O Si O O Si O Si O O Si O O O Si O Si O O O O O Si O Si O Hf O Hf O O O O O O O O O Hf Hf Hf Hf O O O O O O O Hf Hf Hf O O O O O Hf Hf O O O O Hf O Hf O O O Hf O Hf Hf O Hf O O Hf O O O O Hf Hf Hf O Hf O O O O O Hf O Hf O O O O Eu O Eu O O O O Eu O Eu Eu O Ga O Eu O O O Ga", "tags": "11010011101110000100101101000010011000100000001101111100010111110011101111111111112121212122211211222122222122221212212212121221212111212111122211111111111111111111", "positions_angstrom": [[7.799, 4.048, 13.144], [5.719, 7.514, 9.435], [6.332, 1.3, 5.16], [9.22, 3.459, 13.423], [5.314, 8.679, 8.367], [4.929, 1.329, 6.014], [3.682, 2.161, 12.124], [7.658, 3.199, 10.33], [0.742, 6.846, 13.846], [9.841, 3.925, 6.887], [6.261, 2.352, 10.35], [8.929, 8.916, 13.376], [2.36, 4.251, 16.264], [1.359, 10.039, 5.407], [8.41, 9.022, 7.354], [3.289, 8.158, 5.587], [5.456, 6.79, 6.383], [7.405, 4.32, 11.529], [3.045, 9.826, 7.6], [9.927, 9.384, 6.925], [4.537, 6.517, 10.04], [8.284, 3.799, 7.349], [1.097, 2.265, 11.455], [3.017, 0.164, 14.301], [10.483, 0.13, 6.052], [1.384, 5.369, 11.28], [7.74, 1.018, 5.934], [6.879, 6.454, 7.078], [4.402, 2.863, 6.094], [0.426, 1.409, 6.922], [0.028, 4.573, 10.928], [3.821, 6.833, 6.366], [3.861, 0.31, 5.323], [7.339, 5.5, 13.775], [1.918, 2.851, 13.986], [8.003, 7.577, 6.749], [0.567, 2.962, 7.313], [3.082, 6.84, 7.844], [0.04, 2.993, 10.473], [7.867, 2.301, 6.921], [8.279, 9.181, 8.946], [9.19, 0.723, 5.181], [6.716, 6.516, 8.697], [3.444, 5.372, 5.74], [4.472, 10.071, 8.373], [1.948, 3.514, 6.739], [2.557, 0.233, 19.789], [4.597, 0.147, 9.907], [2.856, 9.693, 5.969], [2.048, 7.26, 14.761], [9.038, 2.386, 10.655], [3.399, 5.805, 9.021], [6.53, 8.058, 10.725], [9.469, 0.433, 15.382], [8.104, 3.951, 8.94], [0.556, 2.949, 8.931], [3.469, 4.04, 6.689], [1.132, 6.603, 12.273], [7.447, 10.14, 6.716], [8.762, 8.818, 11.741], [5.789, 0.837, 10.853], [10.42, 8.288, 13.721], [5.467, 3.552, 14.776], [4.699, 2.135, 15.056], [3.98, 4.497, 8.194], [5.157, 0.792, 7.547], [2.053, 5.756, 9.858], [7.208, 0.123, 10.556], [2.288, 2.867, 12.428], [7.414, 4.981, 6.653], [7.784, 9.162, 10.502], [9.115, 10.447, 13.849], [7.54, 6.591, 19.741], [0.628, 7.767, 18.133], [6.766, 1.029, 17.195], [4.068, 2.662, 17.979], [7.779, 7.621, 17.884], [9.206, 5.419, 19.977], [4.933, 7.606, 13.726], [7.428, 5.182, 18.205], [5.734, 5.508, 19.961], [1.215, 2.34, 17.867], [2.364, 9.652, 23.831], [5.923, 8.048, 19.926], [2.362, 2.968, 22.306], [2.324, 4.066, 18.314], [5.861, 8.216, 22.312], [9.356, 8.985, 18.205], [4.112, 6.813, 21.826], [5.955, 9.855, 16.08], [9.363, 9.648, 23.836], [7.611, 9.335, 22.019], [2.361, 1.592, 23.778], [9.287, 7.978, 20.085], [2.373, 10.174, 16.882], [4.114, 0.302, 23.403], [2.118, 9.209, 18.587], [9.083, 3.942, 18.493], [2.362, 6.842, 23.781], [0.612, 9.335, 22.016], [0.615, 6.814, 21.825], [5.21, 0.182, 18.501], [0.612, 4.085, 22.013], [5.862, 2.968, 22.306], [7.613, 0.301, 23.404], [2.36, 4.4, 23.832], [7.61, 6.815, 21.825], [2.36, 5.487, 19.862], [4.111, 1.564, 21.822], [7.612, 5.552, 23.405], [0.614, 1.563, 21.82], [9.362, 2.967, 22.306], [0.459, 4.889, 18.352], [5.863, 4.396, 23.835], [5.573, 2.859, 20.156], [4.112, 5.552, 23.407], [7.613, 1.563, 21.821], [5.871, 8.735, 17.914], [0.613, 5.551, 23.404], [9.362, 6.838, 23.779], [0.788, 1.523, 19.67], [4.112, 4.086, 22.018], [2.318, 7.945, 20.225], [9.362, 8.217, 22.31], [0.203, 10.253, 18.954], [4.115, 9.338, 22.014], [9.362, 1.587, 23.774], [9.087, 4.225, 16.499], [2.363, 8.218, 22.309], [4.173, 1.477, 19.68], [0.613, 0.302, 23.402], [4.076, 5.351, 18.001], [4.022, 6.658, 19.702], [5.75, 7.219, 16.306], [5.862, 9.646, 23.84], [5.615, 0.431, 12.408], [9.363, 4.398, 23.833], [2.432, 2.789, 20.132], [5.712, 4.038, 18.492], [7.274, 2.669, 18.162], [0.524, 6.445, 19.728], [5.863, 1.586, 23.773], [7.613, 4.086, 22.016], [5.859, 6.837, 23.781], [6.611, 3.076, 13.726], [3.758, 6.002, 15.779], [5.943, 4.242, 16.178], [7.728, 5.887, 16.026], [3.9, 8.085, 18.16], [4.576, 4.754, 14.081], [9.64, 2.64, 19.961], [0.392, 1.2, 15.339], [0.103, 3.677, 15.036], [8.254, 1.298, 15.936], [1.51, 9.461, 15.069], [5.547, 6.043, 12.564], [2.502, 4.442, 11.98], [6.036, 8.475, 14.868], [9.799, 9.553, 16.243], [2.61, 1.815, 16.005], [7.772, 8.181, 14.236], [10.323, 5.79, 14.567], [7.69, 10.151, 18.211], [4.3, 1.068, 13.441]]}, "structure_after_r2SCAN": {"cell_angstrom": [10.5, 10.5, 29.0], "elements": "Si Si O O O Si O Si Si O O Si O O Si O O O O O O Si O O Si Si Si Si O O O Si O O O O Si O Si O O O O O Si O O O Si O O Si O Si O O Si O O O Si O Si O O O O O Si O Si O Hf O Hf O O O O O O O O O Hf Hf Hf Hf O O O O O O O Hf Hf Hf O O O O O Hf Hf O O O O Hf O Hf O O O Hf O Hf Hf O Hf O O Hf O O O O Hf Hf Hf O Hf O O O O O Hf O Hf O O O O Eu O Eu O O O O Eu O Eu Eu O Ga O Eu O O O Ga", "tags": "11010011101110000100101101000010011000100000001101111100010111110011101111111111112121212122211211222122222122221212212212121221212111212111122211111111111111111111", "positions_angstrom": [[7.882, 4.243, 13.077], [5.7, 7.505, 9.414], [6.332, 1.3, 5.16], [9.335, 3.727, 13.328], [5.314, 8.679, 8.367], [4.929, 1.329, 6.014], [3.747, 2.286, 12.069], [7.662, 3.211, 10.328], [0.569, 7.013, 13.81], [9.841, 3.925, 6.887], [6.231, 2.416, 10.32], [8.817, 9.103, 13.297], [2.239, 4.559, 16.111], [1.359, 10.039, 5.407], [8.41, 9.022, 7.354], [3.289, 8.158, 5.587], [5.456, 6.79, 6.383], [7.44, 4.374, 11.465], [3.045, 9.826, 7.6], [9.927, 9.384, 6.925], [4.518, 6.518, 10.013], [8.284, 3.799, 7.349], [1.123, 2.303, 11.445], [3.105, 0.35, 14.229], [10.483, 0.13, 6.052], [1.293, 5.415, 11.243], [7.74, 1.018, 5.934], [6.879, 6.454, 7.078], [4.402, 2.863, 6.094], [0.426, 1.409, 6.922], [-0.024, 4.589, 10.836], [3.821, 6.833, 6.366], [3.861, 0.31, 5.323], [7.37, 5.718, 13.604], [1.985, 2.98, 13.943], [8.003, 7.577, 6.749], [0.567, 2.962, 7.313], [3.082, 6.84, 7.844], [0.031, 2.992, 10.473], [7.867, 2.301, 6.921], [8.279, 9.181, 8.946], [9.19, 0.723, 5.181], [6.716, 6.516, 8.697], [3.444, 5.372, 5.74], [4.472, 10.071, 8.373], [1.948, 3.514, 6.739], [2.413, 0.581, 19.562], [4.51, 0.189, 9.892], [2.856, 9.693, 5.969], [1.927, 7.437, 14.611], [9.03, 2.365, 10.645], [3.358, 5.801, 9.025], [6.481, 8.083, 10.708], [9.363, 0.663, 15.226], [8.104, 3.951, 8.94], [0.556, 2.949, 8.931], [3.469, 4.04, 6.689], [0.928, 6.591, 12.266], [7.447, 10.14, 6.716], [8.685, 8.953, 11.675], [5.718, 0.913, 10.802], [10.299, 8.46, 13.583], [5.5, 3.786, 14.689], [4.835, 2.324, 15.047], [3.98, 4.497, 8.194], [5.157, 0.792, 7.547], [1.995, 5.854, 9.838], [7.075, 0.155, 10.374], [2.322, 2.95, 12.388], [7.414, 4.981, 6.653], [7.705, 9.224, 10.451], [8.982, 10.65, 13.702], [7.403, 6.909, 19.56], [0.461, 8.087, 17.97], [6.632, 1.343, 16.976], [3.898, 2.991, 17.813], [7.66, 7.946, 17.74], [9.067, 5.737, 19.81], [4.825, 7.737, 13.648], [7.308, 5.49, 18.059], [5.594, 5.851, 19.767], [1.02, 2.678, 17.667], [2.21, 9.984, 23.617], [5.781, 8.371, 19.74], [2.207, 3.3, 22.092], [2.166, 4.403, 18.155], [5.707, 8.549, 22.098], [9.198, 9.315, 18.061], [3.958, 7.146, 21.612], [5.829, 10.169, 15.883], [9.209, 9.98, 23.622], [7.457, 9.668, 21.805], [2.207, 1.924, 23.564], [9.146, 8.3, 19.909], [2.228, 10.39, 16.72], [3.96, 0.635, 23.189], [1.945, 9.507, 18.443], [8.918, 4.235, 18.359], [2.208, 7.175, 23.567], [0.458, 9.668, 21.802], [0.461, 7.147, 21.611], [5.063, 0.54, 18.276], [0.458, 4.418, 21.799], [5.708, 3.301, 22.092], [7.459, 0.634, 23.19], [2.206, 4.733, 23.618], [7.456, 7.148, 21.611], [2.196, 5.824, 19.662], [3.957, 1.897, 21.608], [7.458, 5.884, 23.191], [0.46, 1.896, 21.606], [9.208, 3.3, 22.092], [0.291, 5.208, 18.157], [5.709, 4.729, 23.621], [5.422, 3.191, 19.955], [3.958, 5.884, 23.193], [7.459, 1.896, 21.607], [5.734, 9.072, 17.764], [0.459, 5.884, 23.19], [9.208, 7.171, 23.565], [0.644, 1.841, 19.484], [3.958, 4.418, 21.804], [2.164, 8.259, 20.038], [9.208, 8.55, 22.096], [0.054, 10.583, 18.779], [3.961, 9.67, 21.8], [9.208, 1.92, 23.56], [8.909, 4.412, 16.378], [2.209, 8.551, 22.095], [4.035, 1.807, 19.493], [0.459, 0.635, 23.188], [3.927, 5.654, 17.858], [3.878, 6.982, 19.513], [5.645, 7.548, 16.218], [5.707, 9.978, 23.626], [5.656, 0.514, 12.368], [9.209, 4.731, 23.619], [2.274, 3.12, 19.925], [5.58, 4.378, 18.317], [7.097, 2.977, 17.953], [0.358, 6.759, 19.543], [5.709, 1.918, 23.559], [7.459, 4.418, 21.802], [5.705, 7.17, 23.567], [6.725, 3.29, 13.747], [3.731, 6.248, 15.59], [5.805, 4.619, 16.049], [7.785, 6.252, 15.86], [3.762, 8.428, 18.02], [4.554, 4.852, 13.879], [9.489, 2.942, 19.786], [0.306, 1.386, 15.15], [0.113, 3.88, 15.123], [8.18, 1.564, 15.788], [1.442, 9.705, 14.839], [5.536, 6.201, 12.412], [2.458, 4.514, 11.885], [5.894, 8.732, 14.745], [9.641, 9.783, 16.091], [2.639, 2.007, 15.96], [7.651, 8.372, 14.144], [10.111, 6.087, 14.66], [7.528, 10.462, 18.023], [4.42, 1.262, 13.441]]}, "run_times": ["melt and quench of 2 cells with the learned potential PET-MAD, 64 runs (164 atoms): 2,820 to 4,438 s each on 4 vCPUs (AMD EPYC, Intel Xeon).", "r²SCAN relaxation in VASP, 128 runs (164 atoms): 998 to 4,667 s each on 16 vCPUs (AMD EPYC, Intel Xeon).", "HSE06 single point in VASP, 4 runs (164 atoms): 1,735 to 1,908 s each on 16 vCPUs (AMD EPYC, Intel Xeon)."]}